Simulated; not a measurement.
{"title": "Next cycle's ligand exchange, on α-cristobalite SiO₂(101) with 4.9 single silanols per nm²: first MgCp₂ binds at O–H and loses Cp as CpH; then H₂O replaces the grafted group's Cp with OH, releasing CpH; and in this step ZrCl₄ binds at the grafted group's O–H and loses Cl as HCl", "sort": "next cycle's ligand exchange", "process": "Steps of this sort occur in a precursor's half-cycle of atomic layer deposition. These molecules and this surface are one of many combinations that were calculated for comparison, and need not be a working process.", "equation": "Mg–O–H* + ZrCl₄ → Mg–O–ZrCl₃* + HCl", "notation": "A star marks what is bound to the surface. The atoms before a grafted atom count the surface's hydrogens that its ligands have taken, and it may be bonded to more. Cp is cyclopentadienyl.", "surface": "α-cristobalite SiO₂(101) with 4.9 single silanols per nm², carrying the product of O–H* + MgCp₂ → O–Mg(C₅H₅)* + CpH, and then of O–Mg(C₅H₅)* + H₂O → O–Mg(OH)* + CpH. As first prepared, its Mg atom was bonded to two O and one OH of the face's own", "molecules": ["MgCp₂, bis(cyclopentadienyl)magnesium", "H₂O, water", "ZrCl₄, zirconium tetrachloride", "HCl, hydrogen chloride"], "series": [{"series": "on α-cristobalite SiO₂(101) with 4.9 single silanols per nm²: first MgCp₂ binds at O–H and loses Cp as CpH; then H₂O replaces the grafted group's Cp with OH, releasing CpH; and in this step MCl₄ binds at the grafted group's O–H and loses Cl as HCl", "what_changes": "the central atom M", "here": "Zr"}, {"series": "on α-cristobalite SiO₂(101) with 4.9 single silanols per nm²: first MgCp₂ binds at O–H and loses Cp as CpH; then H₂O replaces the grafted group's Cp with OH, releasing CpH; and in this step ZrL₄ binds at the grafted group's O–H and loses L as HL", "what_changes": "the ligand L", "here": "Cl"}, {"series": "on α-cristobalite SiO₂(101) with 4.9 single silanols per nm², at a grafted M–OH: ZrCl₄ binds at O–H and loses Cl as HCl", "what_changes": "the hydroxide or amide that is grafted beneath", "here": "Mg(OH)"}], "method": {"slab": "The slab was cut from the bulk crystal, with two sheets of tetrahedra. Its lowest layers are held at the bulk's places, and their cut bonds are capped with H. Its top was annealed with the learned potential PET-MAD-S 1.6, and r²SCAN+rVV10 then chose among several forms. The cell has r²SCAN+rVV10's own lattice constants. For this record DFT relaxed all but the 40 held atoms of the slab's 114 (MgSi₃₂H₁₆O₆₅), in a periodic cell of 12.86 by 12.86 Å at 99° (1.63 nm²) that is 27.5 Å high. Any DFT that went into making the slab beforehand, as for its lattice constants, was done in our DFT code, another plane-wave PAW code.", "dft": "Plane-wave PAW DFT in VASP 6.6.1, with a cutoff of 500 eV, the Γ point alone, Gaussian smearing of 0.01 eV and a dipole correction. Each gas is one molecule in a box, at the same cutoff. The PAW datasets are VASP's Cl_h, H_GW, Mg, O_GW_new, Si and Zr_sv_GW, whose projectors are applied in real space on slabs. Structures were converged on r²SCAN+rVV10's own forces, to 0.03 eV/Å unless a doubt says otherwise, by our optimiser, in which a learned potential only chooses the next point, or for some of this step's minima by a preconditioned L-BFGS on DFT's forces alone. Each energy is then a single point from a fresh start, with its total moment held at a whole number. Where a closed shell on a slab had orbitals that polarise easily, or a narrow gap, a start with opposed moments was tried too, and a triplet if that won, if the gap was narrow or, in r²SCAN+rVV10, if one atom had filled and empty levels close together. A molecule with a small gap was tried at other total moments. Other methods began from r²SCAN+rVV10's moments, and on a slab kept an open shell's total. The lowest state is given, and that search can miss a lower one. The values in HSE06-D3(BJ), rev-vdW-DF2 and RPBE are such single points on r²SCAN+rVV10's structures, and not those methods' own minima or saddles. RPBE has no dispersion term, so can put a state that dispersion binds, as it does a large adsorbed molecule, far too high. Short launches in RPBE start each run, seed its spins, and print the charges of r²SCAN+rVV10's orbitals, which they then hold still. Their energies and forces, of which VASP can warn, aren't used.", "search": "Paths were searched with the potential PET-MAD (PET-MAD-S 1.6, learned from r²SCAN without spin), with D3(BJ) added. From 2 choices of reacting atoms it relaxed 224 poses with the bonds half made, tried to climb from 44 of them to saddles, and drove the bonds from 20 other starts, and found 46 paths, repeats included. A second learned potential made 160 further searches for saddles and relaxed 200 poses of the adsorbed gas. The path that is given began as the second potential's proposal. 5 of the lowest paths were then tried in DFT. The record gives one that runs downhill from the gas if there is one, and otherwise the lowest, preferring those without side reactions. A lower path, or another reaction altogether, may exist. Any barrier between the gas and the path's start wasn't searched for in DFT. For the product, DFT also began from a like step's form, with this step's elements put in and relaxed on a learned potential.", "zero_point_terms": "They are harmonic, from the vibrations of 8 atoms at and around the reacting bonds, with all the others held. Each is for r²SCAN+rVV10's own states, and needn't suit a method whose value is between others. DFT's are from central differences of 0.03 Å, which soften the turning of an X–H, so that a free H₂'s or HF's reads up to about 200i cm⁻¹. "}, "known_errors": ["This sort of step missed our check against measurements. Against 4 measured apparent activation energies, of silanes with silica's OH and of water with Al–CH₃, with zero-point terms added, r²SCAN+rVV10 was off by 0.27 eV on average (31% of their mean size), and too low in 2. On the same structures the error was 0.26 eV (30%) in HSE06-D3(BJ), 0.28 eV (33%) in rev-vdW-DF2, 0.48 eV (56%) in RPBE. Of 5 differences over 0.3 eV between those cases, r²SCAN+rVV10 had the right sign in 3, and was off by 0.45 eV (55%) on average. One reference was measured in supercritical CO₂, and one is our slope through two measured rates. No barrier of a metal precursor, or on a nitride, was checked. As a rough test of energies, one molecule's ligand exchanges in r²SCAN+rVV10 released this share of a whole cycle's measured heat, which includes the film's condensation: 72% for Al₂O₃. These checks, and any counts of repeated searches, are from calculations in our DFT code, another code. On our DFT code's structures for 81 cases, VASP's barriers and energies differed from that code's by a mean 0.016 eV in r²SCAN+rVV10 (1.4% of their mean size), by 0.009 eV or less in HSE06-D3(BJ) and RPBE (under 1%), and by 0.031 eV in rev-vdW-DF2 (3%). In the 38 quickest of 64 cases that were repeated whole, r²SCAN+rVV10's values differed by a median 0.013 eV (1%). But three of those searches ended with another path or site, and had values up to fourfold, or 1.5 eV, apart.", "In 97 random steps of this kind, searched with one potential, a second search with twice the tries found a path more than 0.1 eV lower, or one with no barrier, in 16, where barriers averaged 0.9 eV. Three slower ones hadn't ended, and neither search can find a mechanism that wasn't among its routes.", "In our DFT code, a finer k-mesh moved barriers and reaction energies by under 0.01 eV on average (under 1%), and by 0.17 eV at most.", "Energies are electronic ones, extrapolated to no smearing, with no zero-point, thermal or entropy terms and no spin–orbit coupling. They hold for this slab and coverage, and the slab's size wasn't varied for this case."], "doubts": ["Some of these results are doubtful; see the notes after them."], "reacting_bonds": {"site_and_mechanism": "at an OH bonded to one Mg, with that group's own hydrogen", "bonds_to_form": ["H114–Cl117", "Zr115–O113"], "bonds_to_break": ["O113–H114"], "bonds_free_to_break_or_stay": ["Zr115–Cl117"]}, "outcome": "No saddle was found. The atoms were dragged into the product's bonding, and fell out of it when they were let go. So as far as it was followed, the step needs only the rise to the products apart. The rest of the way to the gas wasn't calculated.", "values": [{"quantity": "rise with no saddle", "definition": "The energy of the products apart less that of the adsorbed complex. r²SCAN+rVV10 found no saddle on the way. The other methods didn't test for one.", "eV": {"r²SCAN+rVV10": 1.99, "HSE06-D3(BJ)": 1.97, "rev-vdW-DF2": 1.81, "RPBE": 1.12}}, {"quantity": "adsorption energy"}, {"quantity": "reaction energy"}, {"quantity": "reaction energy to the lowest product found"}], "notes": ["In the search for the lowest product the protons around the graft could move. So its bridging O usually keeps an H, with a neighbouring group having lost one instead, and the graft can gain a further bond to the surface. The equation shows neither.", "HSE06-D3(BJ)'s exact exchange is on VASP's coarser grid (PRECFOCK = Fast). "], "states": {"about": "All of these are r²SCAN+rVV10's, unless a key names another method. An atom's number is its place in the cell, and a bonded neighbour is any atom within about 1.3 times the sum of the covalent radii, which at a saddle can be a mere contact. Energies count from the surface before the step, with any arriving gas far away. Stiff vibrations are the harmonic ones above 1300 cm⁻¹, of the atoms around the reacting bonds alone. A slab's gap and edges are those of the whole thin slab at its k-points, surface states and underside included, so they aren't the material's own. Where a molecule has no bound empty level, its LUMO is a state of its box. The dipole is the whole cell's, and is positive where its positive end is on top. Bader's charges are from VASP's smooth valence density, in basins that critic2 found, and in tests lay up to 0.23 e from those of our DFT code (about 6% of Si's, and 10% of H's). ", "in_order": [{"state": "the surface before the step", "is": "a minimum", "lengths_Å": {"O113–H114": 0.99}, "stiff_vibrations_per_cm": [1343, 3273], "bonded_neighbours_Å": {"O113": "H109 0.96, H114 0.99, Mg112 1.99", "H114": "O113 0.99"}, "bader_charges_e": {"O113": -1.36, "H114": 0.68}, "gap_eV": {"r²SCAN+rVV10": 5.73, "HSE06-D3(BJ)": 6.61}, "band_edges_from_the_vacuum_eV": {"r²SCAN+rVV10": {"highest_filled": -7.02, "lowest_empty": -1.29}, "HSE06-D3(BJ)": {"highest_filled": -7.9, "lowest_empty": -1.29}}, "dipole_e_Å": 0.36}, {"state": "the arriving gas", "is": "a molecule of ZrCl₄", "lengths_Å": {"Zr115–Cl117": 2.32}, "bonded_neighbours_Å": {"Zr115": "Cl118 2.32, Cl117 2.32, Cl116 2.32, Cl119 2.32", "Cl117": "Zr115 2.32"}, "bader_charges_e": {"Zr115": 2.34, "Cl117": -0.59}, "homo_lumo_gap_eV": {"r²SCAN+rVV10": 5.3, "HSE06-D3(BJ)": 6.2}}, {"state": "the adsorbed complex", "is": "a minimum off the path, the lowest that was found with the gas whole, which may lie at another site", "energy_eV": -2.3, "lengths_Å": {"Zr115–Cl117": 2.45, "Zr115–O113": 2.14, "Zr115–O98": 2.23}, "stiff_vibrations_per_cm": [3867], "bonded_neighbours_Å": {"O98": "Si74 1.61, Mg112 1.98, Zr115 2.23", "O113": "H114 0.96, Mg112 1.90, Zr115 2.14", "Zr115": "O113 2.14, O98 2.23, Cl118 2.36, Cl119 2.41, Cl117 2.45, Cl116 2.58", "Cl117": "Zr115 2.45"}, "bader_charges_e": {"O98": -1.57, "O113": -1.4, "Zr115": 2.52, "Cl117": -0.68, "sum over the atoms from the gas": -0.15}, "gap_eV": {"r²SCAN+rVV10": 4.71, "HSE06-D3(BJ)": 5.66}, "dipole_e_Å": -0.71, "other_bonds_since_the_reactants": "O98–Zr115, O104–Mg112 and O105–H109 formed, and H109–O113 parted"}, {"state": "the path's start", "is": "a minimum", "energy_eV": -2.2, "lengths_Å": {"H114–Cl117": 3.31, "Zr115–O113": 2.14, "O113–H114": 0.96, "Zr115–Cl117": 2.62}, "other_bonds_since_the_reactants": "O98–Zr115, O104–Mg112 and O105–H109 formed, and H109–O113 parted"}, {"state": "the path's end", "is": "no minimum, but the point to which the atoms were dragged", "energy_eV": -0.52, "lengths_Å": {"H114–Cl117": 1.29, "Zr115–O113": 1.84, "O113–H114": 3.64, "Zr115–Cl117": 4.74}, "other_bonds_since_the_reactants": "O98–Zr115, O104–Mg112 and O105–H109 formed, and H109–O113 parted"}, {"state": "the surface after the step", "is": "a minimum", "lengths_Å": {"Zr115–O113": 1.85}, "bonded_neighbours_Å": {"O113": "Zr115 1.85, Mg112 1.89", "Zr115": "O113 1.85, O98 2.37, Cl119 2.38, Cl116 2.42, Cl118 2.48"}, "bader_charges_e": {"O113": -1.24, "Zr115": 2.42}, "gap_eV": {"r²SCAN+rVV10": 4.76, "HSE06-D3(BJ)": 5.57}, "band_edges_from_the_vacuum_eV": {"r²SCAN+rVV10": {"highest_filled": -7.53, "lowest_empty": -2.76}, "HSE06-D3(BJ)": {"highest_filled": -8.15, "lowest_empty": -2.58}}, "dipole_e_Å": -1.11, "other_bonds_since_the_reactants": "O98–Zr115, O104–Mg112 and O105–H109 formed, and H109–O113 parted"}, {"state": "the leaving gas", "is": "a molecule of HCl", "lengths_Å": {"H114–Cl117": 1.28}, "stiff_vibrations_per_cm": [2970], "bonded_neighbours_Å": {"H114": "Cl117 1.28", "Cl117": "H114 1.28"}, "bader_charges_e": {"H114": 0.29, "Cl117": -0.29}, "homo_lumo_gap_eV": {"r²SCAN+rVV10": 7.8, "HSE06-D3(BJ)": 8.31}}]}, "structures": {"about": "Positions in Å of the reacting groups and the atoms that hold them, with the vacuum along +z. The slab is periodic in its plane, so two bonded atoms may be printed a cell apart. The minima and saddles are r²SCAN+rVV10's.", "the path's start": "O98 1.44 11.35 13.83; Mg112 2.68 12.80 14.35; O113 2.30 12.36 16.15; H114 2.32 12.79 17.01; Zr115 0.87 10.79 15.93; Cl116 2.68 9.21 15.77; Cl117 -0.69 12.88 15.62; Cl118 -0.88 9.28 15.21; Cl119 0.54 10.79 18.28", "the surface after the step": "O98 1.38 11.39 13.77; Mg112 2.60 12.77 14.41; O113 2.06 12.36 16.17; Zr115 0.89 10.94 16.05; Cl116 2.01 8.85 15.53; Cl118 -1.37 11.74 15.40; Cl119 0.30 10.44 18.30"}, "notes_on_the_results": {"doubts": ["As the surface before the step was relaxed, H109–O113 formed, and O104–Mg112 and O105–H109 parted, so it may differ from its description.", "The search met a form of the surface 0.41 eV below the one that it began from, and energies count from the lower. A state that doesn't share that form may be too high by about as much.", "By the adsorbed complex, H109–O113 parted too. The equation doesn't show that, and the energies include it.", "This path's product lies 0.8 eV above the lowest that was found in r²SCAN+rVV10, so the rise to it is this path's alone, and the step's may be far lower."]}, "run_times": ["search for the lowest product with the learned potential PET-MAD and D3(BJ), 3 runs (119 to 133 atoms): 325 to 857 s each on 16 vCPUs (AMD EPYC, Intel Xeon).", "first guesses at the step's saddles with the learned potential PET-MAD and D3(BJ), 3 runs (119 to 133 atoms): 387 to 649 s each on 16 vCPUs (AMD EPYC).", "relaxations with a learned potential, and not DFT, 4 runs (114 to 122 atoms): 36 to 70 s each on one shared H100.", "checks of the proposed structures with the learned potential PET-MAD and D3(BJ), 4 runs (119 to 133 atoms): 43 to 480 s each on 8 vCPUs (AMD EPYC).", "r²SCAN+rVV10 relaxation in VASP, with the learned potential PET-MAD choosing the steps (112 atoms): 765 s on 16 vCPUs (AMD EPYC).", "r²SCAN+rVV10 single point in VASP, after a rough start in RPBE, 26 runs (112 to 122 atoms): 220 to 1,151 s each on 32 vCPUs (AMD EPYC, Intel Xeon).", "r²SCAN+rVV10 relaxation of a molecule in VASP, with the learned potential PET-MAD choosing the steps, 5 runs (2 to 21 atoms): 92 to 1,974 s each on 8 vCPUs (AMD EPYC, Intel Xeon).", "r²SCAN+rVV10 single point of a molecule in VASP, after a rough start in RPBE, 4 runs (2 to 21 atoms): 86 to 213 s each on 8 vCPUs (AMD EPYC, Intel Xeon).", "r²SCAN+rVV10 relaxation in VASP, with the learned potential PET-MAD choosing the steps, 22 runs (114 to 122 atoms): 321 to 6,044 s each on 32 vCPUs (AMD EPYC, Intel Xeon).", "search for the step's paths with the learned potential PET-MAD and D3(BJ) (119 atoms): 4,392 s on 16 vCPUs (AMD EPYC).", "searches for saddles and their ends with a learned potential, and not DFT, 3 runs (119 atoms): 11 to 86 s each on one shared H100.", "turning groups about their bonds, with no energies: 3 s on 4 vCPUs (AMD EPYC).", "r²SCAN+rVV10 search for saddles and their ends in VASP, with the learned potential PET-MAD choosing the steps (119 atoms): 24,653 s on 32 vCPUs (Intel Xeon).", "relaxations with the learned potential PET-MAD and D3(BJ), 2 runs (117 atoms): 108 to 157 s each on 16 vCPUs (AMD EPYC).", "r²SCAN+rVV10 relaxation in VASP, by a preconditioned L-BFGS (117 atoms): 1,086 s on 32 vCPUs (AMD EPYC).", "rev-vdW-DF2 single point in VASP, after a rough start in RPBE, 4 runs (114 to 119 atoms): 243 to 668 s each on 16 vCPUs (AMD EPYC, Intel Xeon).", "RPBE single point in VASP, after a rough start in RPBE, 4 runs (114 to 119 atoms): 193 to 467 s each on 16 vCPUs (AMD EPYC, Intel Xeon).", "HSE06-D3(BJ) single point in VASP, after a rough start in RPBE, 4 runs (114 to 119 atoms): 403 to 2,233 s each on 32 vCPUs (AMD EPYC).", "rev-vdW-DF2 single point of a molecule in VASP, after a rough start in RPBE, 2 runs (2 to 5 atoms): 34 to 103 s each on 8 vCPUs (AMD EPYC).", "RPBE single point of a molecule in VASP, after a rough start in RPBE, 2 runs (2 to 5 atoms): 19 to 34 s each on 8 vCPUs (AMD EPYC).", "HSE06-D3(BJ) single point of a molecule in VASP, after a rough start in RPBE, 2 runs (2 to 5 atoms): 20 to 48 s each on 8 vCPUs (AMD EPYC).", "r²SCAN+rVV10 force constants by finite differences in VASP, 3 runs (114 to 119 atoms): 1,279 to 4,820 s each on 32 vCPUs (AMD EPYC, Intel Xeon).", "r²SCAN+rVV10 force constants by finite differences in VASP, 2 runs (2 to 5 atoms): 270 to 1,954 s each on 8 vCPUs (AMD EPYC)."]}